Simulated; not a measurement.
{"formula": "Ca2CuIn3", "space_group": "Cm", "property": "plasma frequency and Fermi velocity", "method": {"name": "r²SCAN", "program": "The DFT code and BoltzTraP2 26.3.1", "known_error": "In our tests on 28 metals, its plasma frequencies missed the measured ones by 13% in the median and were mostly too high, most of all in the magnets Fe and FeSn, at 1.7 and 2.6 times the measured."}, "notes": ["BoltzTraP2 interpolated the bands from 384 irreducible k-points. The sums over the Fermi surface are at 300 K, without spin–orbit coupling. The plasma frequency is Drude's, unscreened. All electrons are taken to have one mean free path λ, which isn't calculated. Correlations that make electrons heavier are left out."], "structure": {"cell": {"a": 11.124, "b": 4.737, "c": 7.537, "beta": 131.74}, "sites": [["Ca", "2a", 0, 0, 0], ["Ca", "2a", 0.0902, 0, 0.5846], ["Cu", "2a", 0.3714, 0, 0.5608], ["In", "2a", 0.3797, 0, 0.1967], ["In", "2a", 0.6809, 0, 0.9619], ["In", "2a", 0.7244, 0, 0.4172]], "relaxed_in": "r²SCAN", "starting_structure": "a calculated one from the Materials Project"}, "values": {"plasma_frequency_eV": 3.96, "rms_fermi_velocity_1e5_m_per_s": 5.97, "resistivity_times_mean_free_path_1e-16_ohm_m2": 20.6, "lowest_plasma_frequency_eV": 3.44, "highest_plasma_frequency_eV": 4.48, "resistivity_times_mean_free_path_along_best_axis_1e-16_ohm_m2": 16.8, "resistivity_times_mean_free_path_along_worst_axis_1e-16_ohm_m2": 24.3}, "ground_state": {"method": "r²SCAN", "program": "dft", "energy_above_hull_meV_per_atom": 39, "magnetic_order": "none"}, "notes_on_the_results": {"notes": ["The plasma frequency is 4.48 eV along b, 3.90 at 6° from the normal to the bc plane and 3.44 at 6° from c, with a root mean square of 3.96. On their own k-mesh, these sums have 0.42 states per eV and atom at the Fermi level.", "The resistivity times λ is 16.8 × 10⁻¹⁶ Ω m² along b, 22.2 at 7° from c and 24.3 at 7° from the normal to the bc plane, with a harmonic mean of 20.6."]}, "run_times": {"this_property": ["r²SCAN single point with band energies (6 atoms, 320 k-points, bands at 139 k-points): 35 s on 4 vCPUs (AMD EPYC).", "r²SCAN single point with band energies, 2 runs (6 atoms, 320 k-points): 16 s (bands at 320 k-points) and 25 s (bands at 384 k-points) on 16 vCPUs (AMD EPYC).", "BoltzTraP2, band interpolation and Boltzmann transport, 2 runs (6 atoms, 4 bands): 7 s (139 irreducible k-points) and 8 s (384 irreducible k-points) on 4 vCPUs (Intel Xeon).", "Together these used 14 vCPU-minutes."]}}